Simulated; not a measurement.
{"formula": "Cu2ZnGeS4", "space_group": "I-42m", "property": "point defect", "of": {"defect": "Al on Ge's site"}, "method": {"name": "r²SCAN supercell at one k-point, searched from several starting structures in PBEsol, corrected for its size, and set against HSE06's band edges", "program": "VASP 6.6.1, with our DFT code for the band edges and the permittivity, and pydefect 0.10.1 for the correction", "known_error": "Twenty-four acceptors' levels were 0.26 eV from measured ones on average, and mostly too deep; formation energies were 0.5 eV off for Schottky and Frenkel pairs, nearly all in halides, and a like calculation of neutral oxygen vacancies was 0.8 eV off."}, "notes": ["Charges from +1 to −1 were calculated, in a supercell of 48 atoms whose images lie 9.9 Å apart. There, at one mean-value k-point, away from Γ, VASP relaxed six defect structures with PBEsol, and then, with r²SCAN, the best at each charge that the defect held. A relaxation stops, often at its first step in the second functional, once it is predicted to gain under 4 meV more in the first or 8 meV in the second, and that gain is counted. One that runs out of steps may have up to 50 meV left. The size correction (after Kumagai and Oba) uses a static permittivity of 10.0 to 10.7 by axis.", "Only the nearest neighbours are listed, so longer bonds may be left out.", "The remaining notes are on the crystal's structure and ground state.", "r²SCAN puts Cu's and Ag's filled d levels too high, so such a compound's gap is typically 0.6 to 1.1 eV too narrow, and can close."], "caution": "Some of these results are doubtful; see the notes after them.", "values": {"host_band_gap_eV": 1.64, "stable_charges": [0, -1], "transition_levels": [{"charges": "0/-1", "above_valence_band_eV": 0.09, "below_conduction_band_eV": 1.55, "kind": "shallow acceptor"}], "formation_energy_with_fermi_level_at_valence_band_top_eV": {"0": 0.95, "-1": 1.04}, "formation_energy_with_fermi_level_in_mid_gap_eV": 0.22, "growth_for_these_energies": {"favours_the_defect": "most", "chemical_potentials_from_elements_at_0_K_eV": {"Al": -2.29, "Ge": 0.0}, "in_equilibrium_with": ["solid ZnS from the Materials Project", "solid Cu₅Ge₂S₇ (structure by analogy)", "solid CuAlS₂ from the Materials Project"]}}, "structure": {"cell": {"a": 5.28, "c": 10.626}, "sites": [["Cu", "4d", 0, 0.5, 0.25], ["Zn", "2a", 0, 0, 0], ["Ge", "2b", 0, 0, 0.5], ["S", "8i", 0.2422, 0.2422, 0.373]], "relaxed_in": "r²SCAN", "starting_structure": "a calculated one from the Materials Project"}, "ground_state": {"method": "r²SCAN", "program": "our DFT code", "energy_above_hull_meV_per_atom": 0, "magnetic_order": "none"}, "notes_on_the_results": {"notes": ["Aligned by the mean electrostatic potential, HSE06's valence-band top lies 0.67 eV below r²SCAN's, and its conduction-band bottom 0.16 eV above r²SCAN's, whose gap is 0.80 eV with the supercell's settings. Unless it is said below, a deep level stays put while those edges move, so its depth changes by that edge's shift.", "The level (0/−1) is shallow: no deeper state of its hole was found by a search that began in PBEsol, and a hydrogen-like model with a calculated band mass of 0.7 free-electron masses binds it by roughly 0.087 eV.", "At a charge of −1, it has 4 S at 2.25 Å, where Ge had 4 S at 2.26 Å.", "With the Fermi level at the valence-band top, the formation energy is 1.57 eV at a charge of +1. By these runs that charge is never stable, and in a larger cell the defect may not keep it.", "With the Fermi level less than 0.60 eV below the conduction-band bottom its energy is below zero, so it would form until it had pushed the Fermi level back.", "Another form of this crystal is 5 meV per atom lower, so this one may be unstable to a distortion that this supercell can't hold."]}, "run_times": {"this_property": ["Our DFT code, r²SCAN single point (8 atoms, 75 k-points): 4 s on 4 vCPUs (AMD EPYC).", "Our DFT code, HSE06 single point with band energies (8 atoms, 5×5×5 k-mesh, bands at 1 k-point): 28 s on 16 vCPUs (AMD EPYC).", "Our DFT code, r²SCAN single point with band energies (8 atoms, 147 k-points, bands at 4 k-points): 6 s on 4 vCPUs (AMD EPYC).", "Our DFT code, r²SCAN DFPT Γ-point phonons, permittivity and Born charges with their ground state (8 atoms, 245 k-points, 2,400-point non-uniform k-mesh for the field's response in a reduced basis): 9.8 min on 16 vCPUs (AMD EPYC).", "pydefect, finite-size charge corrections, 9 runs: 2 to 4 s each on 4 vCPUs (AMD EPYC), summing to 26 s.", "Its runs, timed or not, include those on the perfect crystal, and any on an element, but not those behind its hull of competing phases."]}}